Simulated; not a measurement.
{"formula": "CdAlAsSe", "space_group": "R3m", "property": "point defect", "of": {"defect": "Cd vacancy"}, "method": {"name": "DD-RSH-CAM supercell at one k-point, with the atoms held where r²SCAN+rVV10 left them after a search in PBEsol, and corrected for its size", "program": "VASP 6.6.1, with our DFT code for the band gap and the permittivities, and pydefect 0.10.1 for the correction", "known_error": "This sort of defect wasn't checked systematically, but donors' levels deeper than 0.1 eV were 0.4 eV from measured ones on average, and anion vacancies' 0.2 eV."}, "notes": ["Charges from +4 to −2 were calculated, in a supercell of 48 atoms whose images lie 11.0 Å apart. There, at one mean-value k-point, away from Γ, VASP relaxed 29 defect structures with PBEsol, and then, with r²SCAN+rVV10, the best at each charge that the defect held. A relaxation stops, often at its first step in the second functional, once it is predicted to gain under 4 meV more in the first or 8 meV in the second, and that gain is counted. One that runs out of steps may have up to 50 meV left. The size correction (after Kumagai and Oba) uses a static permittivity of 10.0 to 10.5 by axis.", "At a charge of 0 or above, the vacancy's holes can bond the anions around it in many ways. So further starting structures brought those anions together, or moved one towards the empty site. The most promising new structures, if any, were also relaxed in r²SCAN+rVV10, and count where it finds them clearly lower. A still lower one isn't ruled out.", "The remaining notes are on the crystal's structure and ground state.", "The gap in r²SCAN+rVV10 is typically 20 to 30% too narrow, by our tests."], "caution": "Some of these results are doubtful; see the notes after them.", "values": {"host_band_gap_eV": 2.34, "stable_charges": null, "transition_levels": [{"charges": "+3/-1", "above_valence_band_eV": null, "below_conduction_band_eV": null}, {"charges": "-1/-2", "above_valence_band_eV": 1.28, "below_conduction_band_eV": 1.06}]}, "structure": {"cell": {"a": 4.104, "c": 20.663}, "sites": [["Cd", "3a", 0, 0, 0], ["Al", "3a", 0, 0, 0.4935], ["As", "3a", 0, 0, 0.1254], ["Se", "3a", 0, 0, 0.6105]], "relaxed_in": "r²SCAN+rVV10", "starting_structure": "a calculated one, made by putting other elements into a structure from the Materials Project or the Crystallography Open Database and relaxing it with the learned potential PET-OMat"}, "ground_state": {"method": "r²SCAN+rVV10", "program": "our DFT code", "energy_above_hull_meV_per_atom": 11, "magnetic_order": "none"}, "notes_on_the_results": {"notes": ["VASP then ran DD-RSH-CAM on four of the defect's structures and on the perfect cell, with the atoms held. Those are the states that were stable in r²SCAN or might become so. The valence-band top is the perfect cell's highest level, moved by r²SCAN's step from its k-point to the true top, and the gap of 2.3 eV is DD-RSH-CAM's by our DFT code. DD-RSH-CAM's share of exact exchange falls from 100% at short range to 14% at long range, which is the inverse of the crystal's electronic permittivity, and is half way between at 0.4 Å.", "A hybrid can put a charge's structures and spins in another order than r²SCAN+rVV10 does, and tends to favour bonds between anions. So any other one that r²SCAN+rVV10 had relaxed was to be repeated too, if by r²SCAN+rVV10's differences of energy it would come within 0.2 eV of being stable in DD-RSH-CAM, within 0.5 eV at a charge that DD-RSH-CAM hadn't yet run, or within 0.8 eV where it has more such bonds than r²SCAN+rVV10's choice. That added three runs, at a charge of +3, +2 and 0, but none of them changes the stable states. Four further states at a charge of +2, +1 and 0 were left out, since r²SCAN+rVV10 holds their carriers only loosely. One of them may be stable all the same.", "As the Fermi level rises through the gap, the defect's charge seems to go from +3 to −1, then −2. (+3/−1) isn't settled: at a charge of +2, a further electron may well be held like the one before it, but this method can't show by how much. The charge of +3 may not be stable at all, since the state at a charge of 0 may lie lower. The charge of −1 may not be stable at all, since the state at a charge of +1 may lie lower. (−1/−2) lies 1.28 eV above the valence-band top and 1.06 eV below the conduction-band bottom.", "Counting from the valence-band top, the study from r²SCAN+rVV10's energies, in HSE06's gap of 2.0 eV, has (0/−1) not settled; (−1/−2) at 1.23 eV. That puts (−1/−2) 0.78 eV below HSE06's conduction-band bottom. That study's energy at a charge of −1 isn't plain r²SCAN's, whose self-interaction tends to spread a carrier. The trapped hole's energy is taken from its orbital, as calculated in the same structure without that carrier.", "At a charge of −2, its nearest As (at first 2.59 Å away) moves about 0.25 Å inwards, and its 3 nearest Se (at first 2.64 Å away) move about 0.3 Å inwards. At a charge of −1, with one unpaired electron and 73% of the atoms' spin on one As, its nearest As (at first 2.59 Å away) moves about 0.15 Å outwards, and its 3 nearest Se (at first 2.64 Å away) move about 0.3 Å inwards. At a charge of +3, with one unpaired electron and 86% of the atoms' spin on two Se, one Se atom nearby moves 2.4 Å, into the empty site, and then has 2 Se at 2.43 to 2.95 Å and 1 As at 2.47 Å.", "With self-interaction taken out, the study in r²SCAN traps a hole 1.23 eV from the valence-band top, at a charge of −1. Methods can differ by half an eV or more on such a carrier, even on one structure.", "These further numbers aren't settled. By DD-RSH-CAM's own states, at +3, −1 and −2, (+3/−1) lies 0.12 eV above the valence-band top.", "At a charge of +3 it has in effect become Se on Cd's site beside a vacancy of Se. No barrier to that change was calculated, so a plain vacancy may persist, with other levels. Only the nearest neighbours are listed, so longer bonds may be left out.", "The study in r²SCAN has these doubts, which the hybrid hasn't tested. With the Fermi level at the valence-band top, Al on Cd's site and a distant vacancy of Al together cost 0.9 eV less, so there this vacancy may turn into such a pair."]}, "run_times": {"this_property": ["Our DFT code, r²SCAN DFPT permittivity and Born charges with their ground state (4 atoms, 196 k-points, 9×9×9 k-mesh for the density and further k-points of its own for the field's response): 51 s on 4 vCPUs (AMD EPYC).", "Our DFT code, RPA@r²SCAN dielectric matrix at one q-point with its ground state (4 atoms, 4 k-points, 902 empty bands, 150 eV screening cutoff): 7 s on 16 vCPUs (AMD EPYC).", "Our DFT code, DD-RSH-CAM single point (4 atoms, 108 k-points): 17 s on 16 vCPUs (AMD EPYC).", "Our DFT code, r²SCAN single point, 2 runs (4 atoms): 6 s (108 k-points) and 7 s (400 k-points) on 4 vCPUs (Intel Xeon 6975P-C).", "Our DFT code, r²SCAN single point with band energies, 3 runs (4 atoms): from 4 s (108 k-points, bands at 3 k-points) to 10 s (108 k-points, bands at 68 k-points) on 4 vCPUs, summing to 21 s.", "Our DFT code, HSE06 single point (4 atoms, 108 k-points): 13 s on 16 vCPUs (AMD EPYC).", "Our DFT code, r²SCAN DFPT Γ-point phonons, permittivity and Born charges with their ground state (4 atoms, 196 k-points, 9×9×9 k-mesh for the density and further k-points of its own for the field's response): 78 s on 4 vCPUs (AMD EPYC).", "pydefect, finite-size charge corrections, 42 runs: 2 to 5 s each on 4 vCPUs, summing to 97 s.", "Its runs, timed or not, include those on the perfect crystal, and the semilocal search for the defect's structures."]}}